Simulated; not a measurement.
{"formula": "Ba5PtSe4", "space_group": "I4/mmm", "property": "band gap under pressure", "method": {"name": "r²SCAN+rVV10, from cells of slightly less and more volume with the shape and atoms relaxed, at 0 K", "program": "dft", "known_error": "In our tests of r²SCAN on nine mostly stiff crystals without moments, the gap's dE/d ln V was on average 1.0 eV from the measured one and its dE/dP 7 meV per GPa, though a soft crystal's error per GPa can be many times that."}, "notes": ["The slopes leave out spin–orbit coupling, which can change them.", "The remaining notes are on the crystal's structure and ground state.", "The gap in r²SCAN+rVV10 is typically 20 to 30% too narrow, by our tests.", "With spin–orbit coupling a gap in r²SCAN+rVV10 is usually too narrow, so it needn't be nearer the real one than the gap without."], "caution": "Some of these results are doubtful; see the notes after them.", "values": {"gap_slope_with_pressure_meV_per_GPa": -13.6, "gap_slope_with_log_volume_eV": 0.55, "least_direct_gap_slope_with_log_volume_eV": 0.97, "hydrostatic_bulk_modulus_GPa": 40.9}, "structure": {"cell": {"a": 4.64, "c": 32.767}, "sites": [["Ba", "2a", 0, 0, 0], ["Ba", "4e", 0, 0, 0.1997], ["Ba", "4e", 0, 0, 0.4022], ["Pt", "2b", 0, 0, 0.5], ["Se", "4e", 0, 0, 0.0994], ["Se", "4e", 0, 0, 0.3009]], "relaxed_in": "r²SCAN+rVV10", "starting_structure": "a calculated one from the Alexandria database"}, "ground_state": {"method": "r²SCAN+rVV10", "program": "dft", "energy_above_hull_meV_per_atom": 42, "band_gap_eV": 1.66, "band_gap_with_spin_orbit_eV": 1.4, "magnetic_order": "none"}, "notes_on_the_results": {"notes": ["With 2% less and more volume (steps of 0.02 in ln V), and the shape and atoms relaxed, the pressure changes by +0.85 and −0.78 GPa, which is a bulk modulus of 40.9 GPa. Each 1% of volume changes a by 0.33% and c by 0.34%.", "The r²SCAN+rVV10 gap changes by −12 meV when squeezed and by +11 meV when stretched, so dE/d ln V is 0.55 eV and dE/dP is −13.6 meV per GPa.", "The least direct gap changes by −23 meV when squeezed and by +16 meV when stretched, so its dE/d ln V is 0.97 eV and its dE/dP is −23.6 meV per GPa.", "A slope of under 1 eV in the volume is within the method's error, so even its sign is unsure."]}, "run_times": {"this_property": ["r²SCAN+rVV10 relaxation in a fixed cell, 5 runs (10 atoms, 128 k-points): from 8 s (2 steps) to 14 s (3 steps) on 16 vCPUs (AMD EPYC), summing to 50 s.", "r²SCAN+rVV10 single point with band energies, 3 runs (10 atoms, 25 k-points, bands at 25 k-points): 14 s each on 4 vCPUs (AMD EPYC), summing to 42 s.", "Together these used 16 vCPU-minutes."]}}